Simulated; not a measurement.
{"formula": "Sc12Co6Pt", "space_group": "Im-3", "property": "orbital make-up of the electronic states", "method": {"name": "r²SCAN, with Löwdin's projections of the states", "program": "our DFT code", "known_error": "In our tests on 61 crystals, our DFT code and VASP agreed within 0.05 eV on a centre and 1 point on a share nine times in ten, but another choice of orbitals often changes a share by 10 to 60% of itself, and typically moves a centre by 0.1 eV, or by 0.3 for an early metal's d and 0.7 for a metal's p."}, "notes": ["Our DFT code projects the states on free atoms' orbitals, made orthogonal by Löwdin's method, and our own script averages over energy, so counts and shares are approximate.", "A shell's centre is the mean energy of the middle 80% of its filled states, over all its element's atoms, and its marks are the means around their 10% and 90% points. Its count includes its share of the bonds, so a formally empty shell has one too.", "Energies are from the Fermi level, and states are counted down to −12 eV, or −17 for Sc 3d. A shell may have gaps between its marks, so its centre is a mean and needn't be a level. Weight in a distant band can pull a mark far out, and the centre too.", "Densities of states are of both spins, and are converged to about 5%, except beside narrow peaks and in dips. Those at the Fermi level are averaged over about 0.1 eV, so beside a steep edge they take in its tail.", "The rest of the states lies in shells that aren't named, such as most elements' outer s, or in no orbital, as between the atoms. Most metals' empty p shells aren't projected on, so their neighbours' counts and shares take in part of that weight.", "The d shell of Sc is wide enough to take in part of the neighbours' states, so its weight in the filled states and at the Fermi level can be too high.", "These states are calculated without spin–orbit coupling, which would split Pt 5d.", "The remaining notes are on the crystal's structure and ground state.", "r²SCAN puts the magnetic metals Cr, Fe and Co too low in energy beside many of their compounds, so one that has been made can seem unstable, most of all where that element is among its competing phases.", "r²SCAN can give a metal moments that are too large, or that the real one lacks, and can choose the wrong order."], "values": {"filled_shells": {"Sc 3d": {"electrons_per_atom": 1.9, "centre_eV": -1.52, "lower_mark_eV": -3.3, "upper_mark_eV": -0.2}, "Co 3d": {"electrons_per_atom": 8.0, "centre_eV": -1.93, "lower_mark_eV": -3.2, "upper_mark_eV": -0.8}, "Pt 5d": {"electrons_per_atom": 9.1, "centre_eV": -3.26, "lower_mark_eV": -3.6, "upper_mark_eV": -2.2}}, "states_at_the_fermi_level_per_eV_per_atom": 0.8, "mean_states_per_eV_per_atom_in_ranges_from_the_fermi_level": {"−1.5 to 0 eV": 1.14, "−0.3 to 0 eV": 0.95, "0 to 0.3 eV": 0.8, "0 to 1.5 eV": 1.01}, "shares_at_the_fermi_level_percent": {"Sc 3d": 60, "Co 3d": 21, "Pt 5d": 1, "the rest": 18}, "states_at_the_fermi_level_per_eV_per_atom_of_its_element": {"Sc 3d": 0.77, "Co 3d": 0.54, "Pt 5d": 0.097}}, "structure": {"cell": {"a": 8.885}, "sites": [["Sc", "24g", 0, 0.1918, 0.2917], ["Co", "12e", 0.1208, 0, 0.5], ["Pt", "2a", 0, 0, 0]], "relaxed_in": "r²SCAN", "starting_structure": "a calculated one from the Alexandria database"}, "ground_state": {"method": "r²SCAN", "program": "our DFT code", "energy_above_hull_meV_per_atom": 94, "magnetic_order": "ferrimagnetic"}, "notes_on_the_results": {"notes": ["Within 1.5 eV of the Fermi level the density of states, per eV and atom and averaged over about 0.1 eV, is highest (2.04) at −1.45 eV. It stays above half of that from −2.63 to −1.02 eV, which reaches beyond those 1.5 eV. Within 1.5 eV of the Fermi level it is lowest (0.75) at +0.50 eV."]}, "run_times": {"this_property": ["Our DFT code, r²SCAN single point with density of states (19 atoms, 6×6×6 k-mesh, 11×11×11 k-mesh for the density of states, spin-polarised): 1.9 min on 16 vCPUs (Intel Xeon)."]}}